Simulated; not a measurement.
{"formula": "Nb2Se9", "space_group": "P-1", "property": "infrared spectrum", "method": {"name": "r²SCAN+rVV10, from the harmonic vibrations at Γ and the Born charges, with the response to a field in r²SCAN", "program": "dft", "known_error": "In our tests of r²SCAN on 200 measured infrared and Raman lines of 41 crystals, half of the frequencies were within 1.6% and nine in ten within 7%, soft ones worst, but no intensity was compared with a measurement."}, "notes": ["By symmetry, the optical modes are 33Ag, seen in Raman spectra alone; and 30Au, seen in infrared spectra alone.", "The lines are at their harmonic, transverse frequencies. Stability away from Γ wasn't calculated. Intensities are areas, averaged over directions and for a mole of the formula as it's written. A relative one has the largest as 100, and is null where symmetry forbids the line. Only the main shares of the kinetic energy are given. A line with no motion named may still stretch bonds."], "caution": "The crystal's structure or ground state is in some doubt; see the notes after the results.", "values": {"infrared_active_lines": 30, "strongest_line_cm-1": 74, "its_intensity_km_per_mol": 152, "total_intensity_km_per_mol": 554, "highest_polar_longitudinal_frequency_cm-1": 326, "lines": [{"frequency_cm-1": 24, "symmetry": "Ag", "relative_intensity": null, "raman_active": true, "kinetic_energy": "Se 99%"}, {"frequency_cm-1": 36, "symmetry": "Au", "relative_intensity": 2, "raman_active": false, "kinetic_energy": "Se 88%", "motion": "shifts Se₂ groups"}, {"frequency_cm-1": 45, "symmetry": "Au", "relative_intensity": 24, "raman_active": false, "kinetic_energy": "Se 86%"}, {"frequency_cm-1": 47, "symmetry": "Ag", "relative_intensity": null, "raman_active": true, "kinetic_energy": "Se 90%", "motion": "shifts Se₅ groups"}, {"frequency_cm-1": 53, "symmetry": "Ag", "relative_intensity": null, "raman_active": true, "kinetic_energy": "Se 88%", "motion": "shifts Se₅ groups"}, {"frequency_cm-1": 60, "symmetry": "Ag", "relative_intensity": null, "raman_active": true, "kinetic_energy": "Se 100%", "motion": "shifts Se₂ groups"}, {"frequency_cm-1": 60, "symmetry": "Au", "relative_intensity": 21, "raman_active": false, "kinetic_energy": "Se 98%", "motion": "turns Se₅ groups"}, {"frequency_cm-1": 67, "symmetry": "Ag", "relative_intensity": null, "raman_active": true, "kinetic_energy": "Se 98%"}, {"frequency_cm-1": 74, "symmetry": "Au", "relative_intensity": 100, "raman_active": false, "kinetic_energy": "Se 87%"}, {"frequency_cm-1": 85, "symmetry": "Au", "relative_intensity": 6, "raman_active": false, "kinetic_energy": "Se 88%"}, {"frequency_cm-1": 88, "symmetry": "Ag", "relative_intensity": null, "raman_active": true, "kinetic_energy": "Se 95%"}, {"frequency_cm-1": 89, "symmetry": "Au", "relative_intensity": 34, "raman_active": false, "kinetic_energy": "Se 98%"}, {"frequency_cm-1": 97, "symmetry": "Ag", "relative_intensity": null, "raman_active": true, "kinetic_energy": "Se 88%"}, {"frequency_cm-1": 98, "symmetry": "Ag", "relative_intensity": null, "raman_active": true, "kinetic_energy": "Se 89%"}, {"frequency_cm-1": 100, "symmetry": "Au", "relative_intensity": 2, "raman_active": false, "kinetic_energy": "Se 88%"}, {"frequency_cm-1": 104, "symmetry": "Au", "relative_intensity": 2, "raman_active": false, "kinetic_energy": "Se 83%, Nb 17%"}, {"frequency_cm-1": 106, "symmetry": "Ag", "relative_intensity": null, "raman_active": true, "kinetic_energy": "Se 93%"}, {"frequency_cm-1": 111, "symmetry": "Ag", "relative_intensity": null, "raman_active": true, "kinetic_energy": "Se 94%"}, {"frequency_cm-1": 111, "symmetry": "Au", "relative_intensity": 0, "raman_active": false, "kinetic_energy": "Se 89%"}, {"frequency_cm-1": 120, "symmetry": "Ag", "relative_intensity": null, "raman_active": true, "kinetic_energy": "Se 95%"}, {"frequency_cm-1": 121, "symmetry": "Ag", "relative_intensity": null, "raman_active": true, "kinetic_energy": "Se 95%"}, {"frequency_cm-1": 128, "symmetry": "Au", "relative_intensity": 0, "raman_active": false, "kinetic_energy": "Se 100%", "motion": "turns Se₂ groups"}, {"frequency_cm-1": 133, "symmetry": "Au", "relative_intensity": 4, "raman_active": false, "kinetic_energy": "Se 99%", "motion": "turns Se₂ groups"}, {"frequency_cm-1": 134, "symmetry": "Ag", "relative_intensity": null, "raman_active": true, "kinetic_energy": "Se 100%", "motion": "bends Se₅ groups"}, {"frequency_cm-1": 138, "symmetry": "Ag", "relative_intensity": null, "raman_active": true, "kinetic_energy": "Se 100%"}, {"frequency_cm-1": 139, "symmetry": "Au", "relative_intensity": 0, "raman_active": false, "kinetic_energy": "Se 99%"}, {"frequency_cm-1": 140, "symmetry": "Au", "relative_intensity": 0, "raman_active": false, "kinetic_energy": "Se 94%"}, {"frequency_cm-1": 144, "symmetry": "Ag", "relative_intensity": null, "raman_active": true, "kinetic_energy": "Se 96%"}, {"frequency_cm-1": 145, "symmetry": "Au", "relative_intensity": 3, "raman_active": false, "kinetic_energy": "Se 99%"}, {"frequency_cm-1": 153, "symmetry": "Ag", "relative_intensity": null, "raman_active": true, "kinetic_energy": "Se 98%", "motion": "bends Se₅ groups"}, {"frequency_cm-1": 158, "symmetry": "Au", "relative_intensity": 13, "raman_active": false, "kinetic_energy": "Se 98%"}, {"frequency_cm-1": 158, "symmetry": "Ag", "relative_intensity": null, "raman_active": true, "kinetic_energy": "Se 98%", "motion": "bends Se₅ groups"}, {"frequency_cm-1": 160, "symmetry": "Au", "relative_intensity": 2, "raman_active": false, "kinetic_energy": "Se 99%", "motion": "bends Se₅ groups"}, {"frequency_cm-1": 160, "symmetry": "Ag", "relative_intensity": null, "raman_active": true, "kinetic_energy": "Se 98%", "motion": "bends Se₅ groups"}, {"frequency_cm-1": 163, "symmetry": "Au", "relative_intensity": 2, "raman_active": false, "kinetic_energy": "Se 99%", "motion": "bends Se₅ groups"}, {"frequency_cm-1": 166, "symmetry": "Ag", "relative_intensity": null, "raman_active": true, "kinetic_energy": "Se 100%", "motion": "shifts Se₂ groups"}, {"frequency_cm-1": 170, "symmetry": "Au", "relative_intensity": 2, "raman_active": false, "kinetic_energy": "Se 99%"}, {"frequency_cm-1": 174, "symmetry": "Ag", "relative_intensity": null, "raman_active": true, "kinetic_energy": "Se 99%", "motion": "turns Se₂ groups"}, {"frequency_cm-1": 174, "symmetry": "Ag", "relative_intensity": null, "raman_active": true, "kinetic_energy": "Se 100%", "motion": "turns Se₂ groups"}, {"frequency_cm-1": 176, "symmetry": "Ag", "relative_intensity": null, "raman_active": true, "kinetic_energy": "Se 97%"}, {"frequency_cm-1": 177, "symmetry": "Au", "relative_intensity": 5, "raman_active": false, "kinetic_energy": "Se 97%", "motion": "stretches Se–Se symmetrically"}, {"frequency_cm-1": 188, "symmetry": "Ag", "relative_intensity": null, "raman_active": true, "kinetic_energy": "Se 97%", "motion": "bends Se₅ groups"}, {"frequency_cm-1": 188, "symmetry": "Au", "relative_intensity": 2, "raman_active": false, "kinetic_energy": "Se 98%", "motion": "bends Se₅ groups"}, {"frequency_cm-1": 241, "symmetry": "Au", "relative_intensity": 15, "raman_active": false, "kinetic_energy": "Se 57%, Nb 43%", "motion": "stretches Nb–Se"}, {"frequency_cm-1": 248, "symmetry": "Au", "relative_intensity": 40, "raman_active": false, "kinetic_energy": "Nb 54%, Se 46%", "motion": "stretches Nb–Se"}, {"frequency_cm-1": 252, "symmetry": "Ag", "relative_intensity": null, "raman_active": true, "kinetic_energy": "Se 75%, Nb 25%", "motion": "stretches Se–Se"}, {"frequency_cm-1": 254, "symmetry": "Ag", "relative_intensity": null, "raman_active": true, "kinetic_energy": "Se 78%, Nb 22%", "motion": "stretches Se–Se"}, {"frequency_cm-1": 254, "symmetry": "Au", "relative_intensity": 20, "raman_active": false, "kinetic_energy": "Se 58%, Nb 42%", "motion": "stretches Nb–Se"}, {"frequency_cm-1": 260, "symmetry": "Au", "relative_intensity": 2, "raman_active": false, "kinetic_energy": "Nb 52%, Se 48%", "motion": "stretches Nb–Se"}, {"frequency_cm-1": 266, "symmetry": "Ag", "relative_intensity": null, "raman_active": true, "kinetic_energy": "Nb 71%, Se 29%", "motion": "stretches Nb–Se"}, {"frequency_cm-1": 267, "symmetry": "Au", "relative_intensity": 5, "raman_active": false, "kinetic_energy": "Se 55%, Nb 45%", "motion": "stretches Nb–Se"}, {"frequency_cm-1": 268, "symmetry": "Ag", "relative_intensity": null, "raman_active": true, "kinetic_energy": "Nb 70%, Se 30%", "motion": "stretches Nb–Se"}, {"frequency_cm-1": 273, "symmetry": "Au", "relative_intensity": 0, "raman_active": false, "kinetic_energy": "Se 57%, Nb 43%", "motion": "stretches Nb–Se"}, {"frequency_cm-1": 280, "symmetry": "Ag", "relative_intensity": null, "raman_active": true, "kinetic_energy": "Nb 79%, Se 21%", "motion": "stretches Nb–Se"}, {"frequency_cm-1": 283, "symmetry": "Au", "relative_intensity": 2, "raman_active": false, "kinetic_energy": "Se 54%, Nb 46%", "motion": "stretches Nb–Se"}, {"frequency_cm-1": 285, "symmetry": "Ag", "relative_intensity": null, "raman_active": true, "kinetic_energy": "Nb 77%, Se 23%", "motion": "stretches Nb–Se"}, {"frequency_cm-1": 287, "symmetry": "Au", "relative_intensity": 42, "raman_active": false, "kinetic_energy": "Se 52%, Nb 48%", "motion": "stretches Nb–Se"}, {"frequency_cm-1": 292, "symmetry": "Ag", "relative_intensity": null, "raman_active": true, "kinetic_energy": "Se 56%, Nb 44%", "motion": "stretches Nb–Se"}, {"frequency_cm-1": 298, "symmetry": "Ag", "relative_intensity": null, "raman_active": true, "kinetic_energy": "Se 54%, Nb 46%", "motion": "stretches Nb–Se"}, {"frequency_cm-1": 323, "symmetry": "Au", "relative_intensity": 7, "raman_active": false, "kinetic_energy": "Se 72%, Nb 28%", "motion": "stretches Se–Se"}, {"frequency_cm-1": 324, "symmetry": "Ag", "relative_intensity": null, "raman_active": true, "kinetic_energy": "Se 62%, Nb 38%", "motion": "stretches Se–Se"}, {"frequency_cm-1": 326, "symmetry": "Au", "relative_intensity": 5, "raman_active": false, "kinetic_energy": "Se 76%, Nb 24%", "motion": "stretches Se–Se"}, {"frequency_cm-1": 327, "symmetry": "Ag", "relative_intensity": null, "raman_active": true, "kinetic_energy": "Se 66%, Nb 34%", "motion": "stretches Se–Se"}]}, "structure": {"cell": {"a": 8.213, "b": 8.351, "c": 8.464, "alpha": 98.83, "beta": 94.66, "gamma": 91.96}, "sites": [["Nb", "2i", 0.0838, 0.1375, 0.1023], ["Nb", "2i", 0.4109, 0.4022, 0.3626], ["Se", "2i", 0.0515, 0.5936, 0.7793], ["Se", "2i", 0.0759, 0.8405, 0.1747], ["Se", "2i", 0.1089, 0.2878, 0.4146], ["Se", "2i", 0.1666, 0.0258, 0.8104], ["Se", "2i", 0.2303, 0.4265, 0.0884], ["Se", "2i", 0.311, 0.6824, 0.5046], ["Se", "2i", 0.4046, 0.0954, 0.1913], ["Se", "2i", 0.4646, 0.3039, 0.6445], ["Se", "2i", 0.4734, 0.6889, 0.917]], "relaxed_in": "r²SCAN+rVV10", "starting_structure": "a calculated one from the Materials Project"}, "ground_state": {"method": "r²SCAN+rVV10", "program": "dft", "energy_above_hull_meV_per_atom": 0, "magnetic_order": "none"}, "notes_on_the_results": {"notes": ["The Born charges, as means over directions and each element's atoms, are 1.04 for Nb and −0.23 for Se.", "The remaining notes are on the crystal's structure and ground state.", "At its size, the gap in r²SCAN+rVV10 is typically 20 to 40% too narrow, by our tests, and can be under half the real one."]}, "run_times": {"this_property": ["r²SCAN+rVV10 finite-difference Γ-point phonons with their ground state (22 atoms, 48 k-points): 36 s on one H100 GPU.", "r²SCAN DFPT permittivity and Born charges with their ground state (22 atoms, 48 k-points, 48-point k-mesh for the density and further k-points of its own for the field's response): 2.5 min on 16 vCPUs (AMD EPYC).", "Together these used 39 vCPU-minutes and 36 s of an H100."]}}